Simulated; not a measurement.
{"formula": "Ba2Si", "space_group": "Pnma", "property": "point defect", "of": {"defect": "interstitial Ba"}, "method": {"name": "HSE06 supercell at one k-point, with the atoms held where r²SCAN left them after a search in PBEsol, and corrected for its size", "program": "VASP 6.6.1, with our DFT code for the band gap and the permittivities, and pydefect 0.10.1 for the correction"}, "notes": ["Charges from +2 to 0 were calculated, in a supercell of 48 atoms whose images lie 13.2 Å apart. There, at one mean-value k-point, away from Γ, VASP relaxed nine defect structures with PBEsol, and then, with r²SCAN, the best at each charge that the defect held. A relaxation stops, often at its first step in the second functional, once it is predicted to gain under 4 meV more in the first or 8 meV in the second, and that gain is counted. One that runs out of steps may have up to 50 meV left. The size correction (after Kumagai and Oba) uses a static permittivity of 26 to 39 by axis, from our DFT code's perturbation theory with r²SCAN. That functional gives this crystal a direct gap of only 0.16 eV, so the permittivity is a rough one, from a coarse k-mesh that avoids the points of high symmetry.", "Only its likeliest places were calculated, so a lower one may have been missed. Only the nearest neighbours are listed, so longer bonds may be left out.", "A shallow level's depth isn't the hybrid's own, since the model takes its mass and permittivity from the study in r²SCAN."], "caution": "Some of these results are doubtful; see the notes after them.", "values": {"host_band_gap_eV": 0.3, "stable_charges": [2, 1, 0], "further_charges_may_be_stable": true, "transition_levels": [{"charges": "+2/+1", "above_valence_band_eV": 0.29, "below_conduction_band_eV": 0.01, "kind": "shallow donor"}, {"charges": "+1/0", "above_valence_band_eV": 0.3, "below_conduction_band_eV": 0.0, "kind": "shallow donor"}]}, "structure": {"cell": {"a": 8.465, "b": 5.411, "c": 10.121}, "sites": [["Ba", "4c", 0.0189, 0.25, 0.1715], ["Ba", "4c", 0.1464, 0.25, 0.5835], ["Si", "4c", 0.2492, 0.25, 0.9003]], "relaxed_in": "r²SCAN", "starting_structure": "a calculated one from the Materials Project"}, "ground_state": {"method": "r²SCAN", "program": "our DFT code", "energy_above_hull_meV_per_atom": 0, "magnetic_order": "none"}, "notes_on_the_results": {"notes": ["VASP then ran HSE06 on two of the defect's structures and on the perfect cell, with the atoms held. Those are the states that were stable in r²SCAN or might become so, and the hybrid hasn't tested any other charge. The valence-band top is the perfect cell's highest level, moved by r²SCAN's step from its k-point to the true top, and the gap of 0.3 eV is HSE06's by our DFT code.", "As the Fermi level rises through the gap, the defect's charge goes from +2 to +1, then 0. (+2/+1) is shallow: no deeper state of its electron was found, and a hydrogen-like model with a calculated band mass of 0.27 free-electron masses binds it by roughly 0.014 eV. (+1/0) is shallow: no deeper state of its electron was found, and a hydrogen-like model with a calculated band mass of 0.27 free-electron masses binds it by under 0.01 eV. No negative state was found to be stable in the gap.", "Counting from the valence-band top, the study from r²SCAN's energies, in the same gap, has (+2/+1) shallow, about 0.014 eV from the conduction-band bottom by a hydrogen-like model; (+1/0) shallow, under 0.01 eV from the conduction-band bottom by a hydrogen-like model.", "At a charge of +2, it has 4 Si at 3.15 to 3.40 Å and 4 Ba at 3.17 to 3.45 Å, and 2 Ba atoms have moved 0.7 to 0.9 Å away from it.", "In HSE06 some of the charge is in a band at a charge of +1, so that state is left out.", "No run was made at a negative charge, since the search stops where PBEsol shows no level of the defect's own for more electrons, so such a state isn't ruled out.", "These further numbers aren't settled. A state at a charge of +1 isn't counted, since some of the charge is in a band. If it is counted, then by HSE06's own states, at +2 and +1, (+2/+1) lies 0.20 eV inside the conduction band. The energy of so spread an electron depends on the cell. At its one k-point, the perfect crystal's lowest empty level lies 0.46 eV above the conduction-band bottom, and the electron gains up to 0.07 eV by exchange with itself.", "The remaining notes are on the crystal's structure and ground state.", "In r²SCAN, a gap as narrow as this crystal's is often half the real one, or less."], "on_the_method": {"known_error": "This sort of defect wasn't checked systematically, but donors' levels deeper than 0.1 eV were 0.3 eV from measured ones on average, and anion vacancies' 0.5 eV."}}, "run_times": {"this_property": ["Our DFT code, r²SCAN single point, 2 runs (12 atoms): 10 s (24 k-points) and 18 s (90 k-points) on 4 vCPUs (Intel Xeon).", "Our DFT code, HSE06 single point with band energies, 2 runs (12 atoms, 32 k-points): 69 s (bands at 2 k-points) and 92 s (bands at 4 k-points) on 32 vCPUs (Intel Xeon).", "Our DFT code, r²SCAN single point with band energies (12 atoms, 54 k-points, bands at 4 k-points): 15 s on 4 vCPUs (Intel Xeon).", "Our DFT code, r²SCAN DFPT permittivity and Born charges with their ground state (12 atoms, 24 k-points): 3.1 min on 16 vCPUs (Intel Xeon).", "Our DFT code, r²SCAN DFPT Γ-point phonons with their ground state (12 atoms, 24 k-points): 5.2 min on 16 vCPUs (Intel Xeon).", "pydefect, finite-size charge corrections, 9 runs: 1 to 3 s each on 4 vCPUs, summing to 19 s.", "Its runs, timed or not, include those on the perfect crystal, and the semilocal search for the defect's structures."]}}